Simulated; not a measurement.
{"title": "Oxidant's insertion, on α-cristobalite SiO₂(101) with 4.9 single silanols per nm²: first ScCp₃ binds at O–H and loses Cp as CpH; and in this step O₃ adds across a C–C bond of the grafted group's Cp", "sort": "oxidant's insertion", "process": "Steps of this sort occur in a co-reactant's half-cycle of atomic layer deposition. These molecules and this surface are one of many combinations that were calculated for comparison, and need not be a working process.", "equation": "O–Sc(C₅H₅)₂* + O₃ → O–Sc(C₅H₅)(C₅H₅O₃)*", "notation": "A star marks what is bound to the surface. The atoms before a grafted atom count the surface's hydrogens that its ligands have taken, and it may be bonded to more. Cp is cyclopentadienyl.", "surface": "α-cristobalite SiO₂(101) with 4.9 single silanols per nm², carrying the product of O–H* + ScCp₃ → O–Sc(C₅H₅)₂* + CpH. Its Sc atom is bonded to one O and one OH of the face's own", "molecules": ["ScCp₃, tris(cyclopentadienyl)scandium", "O₃, ozone"], "series": [{"series": "on α-cristobalite SiO₂(101) with 4.9 single silanols per nm²: first M(C₅H₅)₃ binds at O–H and loses Cp as CpH; and in this step O₃ adds across a C–C bond of the grafted group's Cp", "what_changes": "the central atom M", "here": "Sc"}], "method": {"slab": "The slab was cut from the bulk crystal, with two sheets of tetrahedra. Its lowest layers are held at the bulk's places, and their cut bonds are capped with H. Its top was annealed with the learned potential PET-MAD-S 1.6, and r²SCAN+rVV10 then chose among several forms. The cell has r²SCAN+rVV10's own lattice constants. For this record DFT relaxed all but the 40 held atoms of the slab's 132 (ScSi₃₂C₁₀H₂₅O₆₄), in a periodic cell of 12.86 by 12.86 Å at 99° (1.63 nm²) that is 25 Å high.", "dft": "Plane-wave PAW DFT in our DFT code, with a cutoff of 540 eV (around which the plane waves fade out), the Γ point alone, Gaussian smearing of 0.01 eV and a dipole correction. Each gas is one molecule in a box, at the same cutoff. Structures were converged on r²SCAN+rVV10's own forces, to 0.03 eV/Å unless a doubt says otherwise, by our optimiser, in which a learned potential only chooses the next point. Each energy is then a single point with a search for lower electronic states, magnetic ones included. The values in HSE06-D3(BJ), rev-vdW-DF2 and RPBE are such single points on r²SCAN+rVV10's structures, and not those methods' own minima or saddles. RPBE has no dispersion term, so can put a state that dispersion binds, as it does a large adsorbed molecule, far too high.", "search": "Paths were searched with the potential PET-MAD (PET-MAD-S 1.6, learned from r²SCAN without spin), with D3(BJ) added. From 5 choices of reacting atoms it relaxed 199 poses with the bonds half made, tried to climb from 11 of them to saddles, and drove the bonds from 20 other starts, and found 17 paths, repeats included. A second learned potential made 130 further searches for saddles and relaxed 200 poses of the adsorbed gas. 8 of the lowest paths were then tried in DFT. The record gives one that runs downhill from the gas if there is one, and otherwise the lowest, preferring those without side reactions. Each saddle has a negative curvature in DFT, and was followed down on both sides. A lower path, or another reaction altogether, may exist. Any barrier between the gas and the path's start wasn't searched for in DFT.", "zero_point_terms": "They are harmonic, from the vibrations of 12 atoms at and around the reacting bonds, with all the others held. Each is for r²SCAN+rVV10's own states, and needn't suit a method whose value is between others."}, "known_errors": ["This sort of step hasn't been checked against measurements. Where 17 of our saddles' energies from the gas were set against experiments, mostly for small molecules on silicon and metals, r²SCAN+rVV10 was off by 0.38 eV on average (70% of their mean size), and too low in 16. On the same structures the error was 0.30 eV (55%) in rev-vdW-DF2, 0.28 eV (51%) in RPBE.", "In 97 random steps of this kind, searched with one potential, a second search with twice the tries found a path more than 0.1 eV lower, or one with no barrier, in 16, where barriers averaged 0.9 eV. Three slower ones hadn't ended, and neither search can find a mechanism that wasn't among its routes.", "On our structures, mostly of non-metals, VASP's single points repeated 133 of r²SCAN+rVV10's barriers to 0.008 eV on average (1% of their mean size), and 159 reaction energies to 0.012 eV (1%). A finer k-mesh moved such values by under 0.01 eV on average (under 1%), and by 0.17 eV at most.", "Energies are electronic ones, extrapolated to no smearing, with no zero-point, thermal or entropy terms and no spin–orbit coupling. They hold for this slab and coverage, and the slab's size wasn't varied for this case."], "doubts": ["Ozone is partly a diradical, which one determinant describes poorly, so its barriers are less sure than the others'."], "reacting_bonds": {"site_and_mechanism": "across two of the ring's carbons", "bonds_to_form": ["C113–O133", "C114–O135"], "bonds_free_to_break_or_stay": ["Sc112–C113", "Sc112–C114"]}, "outcome": "One saddle was found on the path.", "values": [{"quantity": "barrier", "definition": "The energy of the saddle less that of the adsorbed complex. The path itself starts 0.03 eV above the latter, and no barrier between those two was calculated.", "eV": {"r²SCAN+rVV10": 0.21, "HSE06-D3(BJ)": 0.21, "rev-vdW-DF2": 0.23, "RPBE": 0.4}, "agreement": "The slab's 3 methods with dispersion span 0.02 eV, or 10% of r²SCAN+rVV10's value.", "zero_point_term_to_add_eV": {"r²SCAN+rVV10": 0.0}}, {"quantity": "saddle's energy from the gas", "definition": "The energy of the saddle less that of the reactants apart. It's negative where the saddle lies below the gas's level.", "eV": {"r²SCAN+rVV10": -0.44, "HSE06-D3(BJ)": -0.08, "rev-vdW-DF2": -0.43, "RPBE": 0.17}, "agreement": "The slab's 3 methods with dispersion agree on the sign, and span 0.36 eV, or 82% of r²SCAN+rVV10's value. RPBE, without dispersion, has the opposite sign to r²SCAN+rVV10.", "zero_point_term_to_add_eV": {"r²SCAN+rVV10": 0.05}}, {"quantity": "reverse barrier", "definition": "The energy of the saddle less that of the path's end.", "eV": {"r²SCAN+rVV10": 0.8, "HSE06-D3(BJ)": 1.33, "rev-vdW-DF2": 0.61, "RPBE": 0.79}, "agreement": "The slab's 3 methods with dispersion span 0.72 eV, or 90% of r²SCAN+rVV10's value.", "zero_point_term_to_add_eV": {"r²SCAN+rVV10": -0.06}}, {"quantity": "adsorption energy", "definition": "The energy of the adsorbed complex less that of the reactants apart. It's negative where the gas binds, before it reacts. Only places near the reacting sites were searched.", "eV": {"r²SCAN+rVV10": -0.66, "HSE06-D3(BJ)": -0.29, "rev-vdW-DF2": -0.66, "RPBE": -0.23}, "agreement": "The slab's 3 methods with dispersion agree on the sign, and span 0.37 eV, or 56% of r²SCAN+rVV10's value. RPBE, without dispersion, has the same sign as r²SCAN+rVV10.", "zero_point_term_to_add_eV": {"r²SCAN+rVV10": 0.05}}, {"quantity": "reaction energy", "definition": "The energy of the path's end less that of the reactants apart. It's negative where the step releases energy. The product is the minimum in which this path ends, and may not be the lowest.", "eV": {"r²SCAN+rVV10": -1.24, "HSE06-D3(BJ)": -1.41, "rev-vdW-DF2": -1.04, "RPBE": -0.62}, "agreement": "The slab's 3 methods with dispersion agree on the sign, and span 0.37 eV, or 30% of r²SCAN+rVV10's value. RPBE, without dispersion, has the same sign as r²SCAN+rVV10.", "zero_point_term_to_add_eV": {"r²SCAN+rVV10": 0.12}}, {"quantity": "reaction energy to the lowest product found", "definition": "The same equation's energy, to the lowest product of a separate search over sites and conformers, which a learned potential proposed and DFT relaxed. No path to that product was calculated. This case's series take this value. Its route or site, before it relaxed: across two of the ring's carbons. In it Sc112 is bonded to O98, O104, C117, C127, C123, C126, C124 and C125; C113 is bonded to H118, O133, C117 and C114; C114 is bonded to H119, O135, C115 and C113; O133 is bonded to O134 and C113; O135 is bonded to C114 and O134.", "eV": {"r²SCAN+rVV10": -1.34, "HSE06-D3(BJ)": -1.49, "rev-vdW-DF2": -1.15, "RPBE": -0.73}, "agreement": "The slab's 3 methods with dispersion agree on the sign, and span 0.34 eV, or 25% of r²SCAN+rVV10's value. RPBE, without dispersion, has the same sign as r²SCAN+rVV10."}], "rate_constants": {"about": "log₁₀ of rates in s⁻¹ over one saddle at one site, by harmonic transition-state theory. Each takes its method's energies, and r²SCAN+rVV10's quantum vibrations of the atoms that the zero-point terms cover, with those under 50 cm⁻¹ raised to that. The spread is that of the methods with dispersion. It isn't the whole error, since tunnelling, other paths, anharmonic motion and the other atoms' entropy are left out. None is given where a barrier is too low for the theory, or from a molecule that the method binds by under 3kT. They haven't been checked against measurements, and aren't rates of growth or etching.", "tables": [{"of": "From the gas over the saddle. It's for a free site and an ideal gas at 1 Torr, and holds while adsorbed molecules mostly desorb again. None is given where they would mostly fill the site.", "rates": [{"celsius": 100, "log10_per_second": {"r²SCAN+rVV10": null, "HSE06-D3(BJ)": 1.0, "rev-vdW-DF2": null, "RPBE": -2.3}}, {"celsius": 200, "log10_per_second": {"r²SCAN+rVV10": null, "HSE06-D3(BJ)": 1.0, "rev-vdW-DF2": 4.8, "RPBE": -1.6}}, {"celsius": 300, "log10_per_second": {"r²SCAN+rVV10": 4.3, "HSE06-D3(BJ)": 1.0, "rev-vdW-DF2": 4.1, "RPBE": -1.1}, "spread_in_decades": 3.3}, {"celsius": 400, "log10_per_second": {"r²SCAN+rVV10": 3.8, "HSE06-D3(BJ)": 1.1, "rev-vdW-DF2": 3.7, "RPBE": -0.8}, "spread_in_decades": 2.7}]}, {"of": "From the adsorbed complex over the saddle. The molecule can desorb instead, so this doesn't rank gases by how readily they react.", "rates": [{"celsius": 100, "log10_per_second": {"r²SCAN+rVV10": 9.1, "HSE06-D3(BJ)": 9.1, "rev-vdW-DF2": 8.8, "RPBE": 6.5}, "spread_in_decades": 0.3}, {"celsius": 200, "log10_per_second": {"r²SCAN+rVV10": 9.7, "HSE06-D3(BJ)": 9.7, "rev-vdW-DF2": 9.4, "RPBE": 7.7}, "spread_in_decades": 0.3}, {"celsius": 300, "log10_per_second": {"r²SCAN+rVV10": 10.1, "HSE06-D3(BJ)": 10.1, "rev-vdW-DF2": 9.9, "RPBE": 8.4}, "spread_in_decades": 0.2}, {"celsius": 400, "log10_per_second": {"r²SCAN+rVV10": 10.3, "HSE06-D3(BJ)": 10.3, "rev-vdW-DF2": 10.2, "RPBE": 8.9}, "spread_in_decades": 0.1}]}, {"of": "Backwards from the path's end over the saddle.", "rates": [{"celsius": 100, "log10_per_second": {"r²SCAN+rVV10": 3.2, "HSE06-D3(BJ)": -4.0, "rev-vdW-DF2": 5.6, "RPBE": 3.3}, "spread_in_decades": 9.6}, {"celsius": 200, "log10_per_second": {"r²SCAN+rVV10": 5.4, "HSE06-D3(BJ)": -0.3, "rev-vdW-DF2": 7.4, "RPBE": 5.5}, "spread_in_decades": 7.7}, {"celsius": 300, "log10_per_second": {"r²SCAN+rVV10": 6.9, "HSE06-D3(BJ)": 2.2, "rev-vdW-DF2": 8.5, "RPBE": 7.0}, "spread_in_decades": 6.3}, {"celsius": 400, "log10_per_second": {"r²SCAN+rVV10": 7.9, "HSE06-D3(BJ)": 3.9, "rev-vdW-DF2": 9.3, "RPBE": 8.0}, "spread_in_decades": 5.4}]}]}, "notes": ["In HSE06-D3(BJ) the atoms' moments differ much from r²SCAN+rVV10's in the adsorbed complex."], "states": {"about": "All of these are r²SCAN+rVV10's, unless a key names another method. An atom's number is its place in the cell, and a bonded neighbour is any atom within about 1.3 times the sum of the covalent radii, which at a saddle can be a mere contact. Energies count from the surface before the step, with any arriving gas far away. An imaginary wavenumber is from DFT's curvature along a direction that the optimiser's model gave, so its size is a lower limit. Stiff vibrations are the harmonic ones above 1300 cm⁻¹, of the atoms around the reacting bonds alone. Atoms' moments are Hirshfeld's. A slab's gap and edges are those of the whole thin slab at its k-points, surface states and underside included, so they aren't the material's own. Where a molecule has no bound empty level, its LUMO is a state of its box. The dipole is the whole cell's, and is positive where its positive end is on top.", "in_order": [{"state": "the surface before the step", "is": "a minimum", "lengths_Å": {"Sc112–C113": 2.54, "Sc112–C114": 2.56}, "stiff_vibrations_per_cm": [1301, 1355, 1440, 1447, 3205, 3224, 3232, 3252], "bonded_neighbours_Å": {"Sc112": "O98 2.07, O104 2.34, 10 C at 2.49 to 2.56", "C113": "H118 1.08, C114 1.41, C117 1.42, Sc112 2.54", "C114": "H119 1.08, C115 1.41, C113 1.41, Sc112 2.56"}, "bader_charges_e": {"Sc112": 1.9, "C113": -0.15, "C114": -0.13}, "gap_eV": {"r²SCAN+rVV10": 3.56, "HSE06-D3(BJ)": 4.52}, "band_edges_from_the_vacuum_eV": {"r²SCAN+rVV10": {"highest_filled": -5.49, "lowest_empty": -1.93}, "HSE06-D3(BJ)": {"highest_filled": -5.9, "lowest_empty": -1.38}}, "dipole_e_Å": 0.05}, {"state": "the arriving gas", "is": "a molecule of O₃", "bonded_neighbours_Å": {"O133": "O134 1.27", "O135": "O134 1.27"}, "bader_charges_e": {"O133": -0.1, "O135": -0.1}, "moments_muB": {"molecule": 0.0, "O133": 0.34, "O135": -0.34}, "homo_lumo_gap_eV": {"r²SCAN+rVV10": 2.37, "HSE06-D3(BJ)": 4.42}}, {"state": "the adsorbed complex", "is": "a minimum off the path, the lowest that was found with the gas whole, which may lie at another site", "energy_eV": -0.66, "lengths_Å": {"O135–H102": 1.66, "O133–C113": 2.31}, "stiff_vibrations_per_cm": [1327, 1419, 1451, 3218, 3235, 3242, 3269], "bonded_neighbours_Å": {"H102": "O99 1.00", "C113": "H118 1.08, C114 1.42, C117 1.43, Sc112 2.60", "O133": "O134 1.27", "O135": "O134 1.33"}, "bader_charges_e": {"H102": 0.65, "C113": -0.09, "O133": -0.15, "O135": -0.34, "sum over the atoms from the gas": -0.35}, "gap_eV": {"r²SCAN+rVV10": 1.0, "HSE06-D3(BJ)": 1.57}, "dipole_e_Å": 0.19}, {"state": "the path's start", "is": "a minimum", "energy_eV": -0.63, "lengths_Å": {"C113–O133": 2.4, "C114–O135": 3.22, "Sc112–C113": 2.59, "Sc112–C114": 2.61}}, {"state": "the saddle", "is": "a saddle", "energy_eV": -0.44, "lengths_Å": {"C113–O133": 1.71, "C114–O135": 2.66, "Sc112–C113": 2.81, "Sc112–C114": 2.74}, "angles_deg": {"Sc112–C113–O133": 168, "Sc112–C114–O135": 165}, "imaginary_wavenumber_per_cm": 232, "stiff_vibrations_per_cm": [1308, 1388, 1477, 3219, 3220, 3245, 3273], "bonded_neighbours_Å": {"Sc112": "O98 2.02, O104 2.23, 10 C at 2.46 to 2.81", "C113": "H118 1.08, C114 1.47, C117 1.47, O133 1.71, Sc112 2.81", "C114": "H119 1.08, C115 1.38, C113 1.47, Sc112 2.74", "O133": "O134 1.35, C113 1.71", "O135": "O134 1.35"}, "bader_charges_e": {"Sc112": 1.91, "C113": 0.13, "C114": -0.08, "O133": -0.29, "O135": -0.43, "sum over the atoms from the gas": -0.69}, "gap_eV": {"r²SCAN+rVV10": 1.49, "HSE06-D3(BJ)": 1.94}, "dipole_e_Å": 0.2}, {"state": "the path's end", "is": "a minimum", "energy_eV": -1.24, "lengths_Å": {"C113–O133": 1.45, "C114–O135": 1.46, "Sc112–C113": 3.37, "Sc112–C114": 4.08}, "stiff_vibrations_per_cm": [1319, 1348, 1373, 3008, 3077, 3090, 3206], "bonded_neighbours_Å": {"Sc112": "O98 1.95, O104 2.23, C117 2.37, C127 2.46, C126 2.46, C123 2.48, C125 2.48, C124 2.48", "C113": "H118 1.09, O133 1.45, C117 1.54, C114 1.57", "C114": "H119 1.09, O135 1.46, C115 1.48, C113 1.57", "O133": "O134 1.44, C113 1.45", "O135": "O134 1.44, C114 1.46"}, "bader_charges_e": {"Sc112": 1.94, "C113": 0.43, "C114": 0.43, "O133": -0.52, "O135": -0.56, "sum over the atoms from the gas": -1.14}, "gap_eV": {"r²SCAN+rVV10": 3.06, "HSE06-D3(BJ)": 4.09}, "dipole_e_Å": -0.05, "other_bonds_since_the_reactants": "Sc112–C115 and Sc112–C116 parted"}]}, "structures": {"about": "Positions in Å of the reacting groups and the atoms that hold them, with the vacuum along +z. The slab is periodic in its plane, so two bonded atoms may be printed a cell apart. The minima and saddles are r²SCAN+rVV10's.", "the path's start": "Sc112 2.90 11.52 15.43; C113 3.41 14.06 15.35; C114 4.61 13.46 15.83; C115 4.34 12.92 17.09; C117 2.39 13.83 16.32; H118 3.30 14.53 14.39; H119 5.56 13.46 15.33; O133 3.94 16.33 15.91; O134 4.91 16.37 16.73; O135 6.11 16.29 16.21", "the saddle": "Sc112 2.95 11.60 15.39; C113 3.57 14.33 15.27; C114 4.78 13.62 15.68; C115 4.56 13.07 16.92; C117 2.54 13.95 16.26; H118 3.34 14.44 14.22; H119 5.70 13.58 15.11; O133 3.79 16.01 15.52; O134 4.76 16.25 16.43; O135 5.98 15.98 15.91", "the path's end": "Sc112 2.80 11.52 15.28; C113 4.00 14.67 15.24; C114 5.48 14.56 15.74; C115 5.39 13.76 16.99; C117 3.18 13.71 16.12; H118 3.91 14.55 14.16; H119 6.20 14.23 14.99; O133 3.71 16.08 15.42; O134 4.62 16.50 16.46; O135 5.86 15.94 15.99"}, "run_times": ["search for the lowest product with the learned potential PET-MAD and D3(BJ), 2 runs (135 to 143 atoms): 249 to 583 s each on 16 vCPUs (AMD EPYC, Intel Xeon).", "first guesses at the step's saddles with the learned potential PET-MAD and D3(BJ), 2 runs (135 to 143 atoms): 310 to 447 s each on 16 vCPUs (AMD EPYC, Intel Xeon).", "relaxations with a learned potential, and not DFT, 3 runs (132 to 135 atoms): 33 to 54 s each on one shared H100.", "checks of the proposed structures with the learned potential PET-MAD and D3(BJ), 3 runs (135 to 143 atoms): 39 to 255 s each on 8 vCPUs (AMD EPYC, Intel Xeon).", "r²SCAN+rVV10 relaxation in our DFT code, with the learned potential PET-MAD choosing the steps, 14 runs (112 to 135 atoms): 32 to 644 s each on 16 vCPUs (AMD EPYC, Intel Xeon).", "r²SCAN+rVV10 single point in our DFT code, with a search for lower electronic states, 17 runs (112 to 135 atoms): 43 to 268 s each on 16 vCPUs (AMD EPYC, AMD EPYC 9755, Intel Xeon, Intel Xeon 6975P-C).", "r²SCAN+rVV10 relaxation of a molecule in our DFT code, with the learned potential PET-MAD choosing the steps (31 atoms): 46 s on 16 vCPUs (AMD EPYC).", "r²SCAN+rVV10 single point of a molecule in our DFT code, with a search for lower electronic states (31 atoms): 103 s on 16 vCPUs (Intel Xeon).", "search for the step's paths with the learned potential PET-MAD and D3(BJ) (135 atoms): 3,794 s on 16 vCPUs (Intel Xeon).", "searches for saddles and their ends with a learned potential, and not DFT, 3 runs (135 atoms): 6 to 129 s each on one shared H100.", "turning groups about their bonds, with no energies: 2 s on 4 vCPUs (AMD EPYC).", "r²SCAN+rVV10 relaxation of a molecule in our DFT code, with the learned potential PET-MAD choosing the steps, 2 runs (3 atoms): 18 to 55 s each on 8 vCPUs (AMD EPYC).", "r²SCAN+rVV10 single point of a molecule in our DFT code, with a search for lower electronic states, 2 runs (3 atoms): 31 to 55 s each on 8 vCPUs (AMD EPYC).", "r²SCAN+rVV10 search for saddles and their ends in our DFT code, with the learned potential PET-MAD choosing the steps (135 atoms): 4,230 s on 16 vCPUs (AMD EPYC).", "rev-vdW-DF2 single point in our DFT code, with a search for lower electronic states, 2 runs (132 to 135 atoms): 49 to 90 s each on 16 vCPUs (AMD EPYC, Intel Xeon).", "RPBE single point in our DFT code, with a search for lower electronic states, 2 runs (132 to 135 atoms): 27 to 47 s each on 16 vCPUs (AMD EPYC).", "HSE06-D3(BJ) single point in our DFT code, with a search for lower electronic states, 2 runs (132 to 135 atoms): 15 to 18 s each on one H100.", "ωB97M-V single point in our DFT code, with a search for lower electronic states (135 atoms): 47 s on one H100.", "rev-vdW-DF2 single point of a molecule in our DFT code, with a search for lower electronic states (3 atoms): 19 s on 8 vCPUs (AMD EPYC).", "RPBE single point of a molecule in our DFT code, with a search for lower electronic states (3 atoms): 10 s on 8 vCPUs (AMD EPYC).", "HSE06-D3(BJ) single point of a molecule in our DFT code, with a search for lower electronic states (3 atoms): 12 s on 8 vCPUs (AMD EPYC).", "rev-vdW-DF2 single points on 3 structures in our DFT code, with a search for lower electronic states (135 atoms): 221 s on 16 vCPUs (Intel Xeon).", "RPBE single points on 3 structures in our DFT code, with a search for lower electronic states (135 atoms): 168 s on 16 vCPUs (Intel Xeon).", "HSE06-D3(BJ) single points on 3 structures in our DFT code, with a search for lower electronic states (135 atoms): 87 s on one H100.", "r²SCAN+rVV10 force constants by finite differences in our DFT code, 4 runs (132 to 135 atoms): 627 to 3,766 s each on 16 vCPUs (AMD EPYC, AMD EPYC 9755, Intel Xeon).", "r²SCAN+rVV10 force constants by finite differences in our DFT code (3 atoms): 103 s on 8 vCPUs (AMD EPYC)."]}